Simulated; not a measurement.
{"formula": "Pd2Hg5", "space_group": "P4/mbm", "property": "electric field gradients and quadrupole couplings", "method": {"name": "r²SCAN", "program": "our DFT code", "known_error": "These runs use's own PAW data, which differ from the ground state's."}, "notes": ["The gradients are for atoms at rest. Vzz is the tensor's principal value of largest size. A coupling is the size of eQVzz/h, for the isotope's tabulated quadrupole moment Q (Stone, IAEA, INDC(NDS)-0833, 2021). A site's number counts its element's sites in the structure's order.", "Spin–orbit coupling is left out, which can move the gradients at and beside Hg. In our tests it moved some heavy elements' by next to nothing, and Bi's in Bi₂Se₃ by over half."], "caution": "Some of these results are doubtful; see the notes after them.", "values": {"sites": {"Pd": {"Vzz_1e21_V_per_m2": -2.03, "asymmetry": 0.69, "isotope": "105Pd", "quadrupole_coupling_size_MHz": 32.4, "highest_NQR_line_MHz": 9.03}, "Hg1": {"Vzz_1e21_V_per_m2": -24.7, "asymmetry": 0.93, "Vzz_axis": "at right angles to c", "isotope": "201Hg", "quadrupole_coupling_size_MHz": 231, "highest_NQR_line_MHz": 131}, "Hg2": {"Vzz_1e21_V_per_m2": -21.8, "asymmetry": 0.76, "Vzz_axis": "at right angles to c", "isotope": "201Hg", "quadrupole_coupling_size_MHz": 204, "highest_NQR_line_MHz": 112}}}, "structure": {"cell": {"a": 9.772, "c": 2.971}, "sites": [["Pd", "4g", 0.1801, 0.6801, 0], ["Hg", "2c", 0, 0.5, 0.5], ["Hg", "8j", 0.0641, 0.2041, 0.5]], "relaxed_in": "r²SCAN", "starting_structure": "a calculated one from the Materials Project"}, "ground_state": {"method": "r²SCAN", "program": "our DFT code", "energy_above_hull_meV_per_atom": 55, "magnetic_order": "none"}, "notes_on_the_results": {"notes": ["The gradient at Pd is what is left of large parts that cancel. In our repeats of gradients over 0.3 × 10²¹ V/m² that passed our other checks, our DFT code's and VASP's sizes differed by over a quarter at 3 of 36 sites of Pd.", "At Pd, a coarser mesh of k-points may change the gradient by up to a quarter, or by 0.04 × 10²¹ V/m² where it is small.", "We haven't compared a gradient at Hg1 and Hg2 with measurement, so the known error doesn't cover it.", "Where the asymmetry is near 1, Vzz's sign and axis say little."]}, "run_times": {"this_property": ["Our DFT code, r²SCAN single point with electric field gradients (14 atoms, 650 k-points): 71 s on 4 vCPUs (Intel Xeon).", "Our DFT code, r²SCAN single point with electric field gradients on a coarser k-mesh as a check (14 atoms, 324 k-points): 84 s on 4 vCPUs (Intel Xeon).", "Together these used 10 vCPU-minutes."]}}